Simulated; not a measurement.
{"formula": "BiCrO4", "space_group": "P2_1/c", "property": "magnetic ordering temperature, exchange couplings and magnons", "method": {"name": "r²SCAN+U+rVV10 (U = 1 eV on Cr) fit to collinear orders' energies, with a classical Monte Carlo", "program": "The DFT code and UppASD 6.0.2", "known_error": "On oxides and fluorides with a U it was mostly too low, and came within a quarter of the measured ordering temperature for 7 of 9 in our first test but only 1 of 11 in a second, where it gave 0.1 to 2 times the measured one, and it was far too high for a ferromagnetic iodide."}, "notes": ["These values belong to the calculated collinear order, which may well not be the real one, and another order would have others.", "The couplings are from the energies of collinear orders, with the relaxed crystal held. 27 runs were made, in cells of up to 48 atoms. The k-meshes have 30 to 60 points.", "The model leaves out anisotropy, which can hold a collinear order against a small gain.", "The Curie–Weiss temperature is much rougher than an ordering temperature, and can have the wrong sign where couplings compete.", "A coupling's neighbours are the number of such pairs that an atom of its first site has, on average.", "With the same couplings, quantum spins S would have mean-field and Curie–Weiss temperatures (S + 1)/S times as large as these classical ones.", "With a U the couplings and magnons may still be too strong. Classical spins order too low, which can hide that in the temperature.", "The values leave out spin–orbit coupling.", "The remaining notes are on the crystal's structure and ground state.", "r²SCAN+U+rVV10 can choose the wrong magnetic order, or give one to a crystal that really has none."], "caution": "Some of these results are doubtful; see the notes after them.", "structure": {"cell": {"a": 6.866, "b": 7.192, "c": 8.223, "beta": 127.21}, "sites": [["Bi", "4e", 0.2268, 0.152, 0.4314], ["Cr", "4e", 0.3065, 0.6645, 0.6048], ["O", "4e", 0.134, 0.648, 0.0187], ["O", "4e", 0.1931, 0.0132, 0.9436], ["O", "4e", 0.3701, 0.6068, 0.8398], ["O", "4e", 0.3854, 0.213, 0.7738]], "relaxed_in": "r²SCAN+U+rVV10 (U = 1 eV on Cr)", "starting_structure": "a calculated one from the Alexandria database"}, "values": {"curie_temperature_K": null, "mean_field_temperature_K": null, "curie_weiss_temperature_K": 32, "model_keeps_the_order": false, "magnon_bandwidth_meV": null, "mean_spins_with_what_they_induce_μB": {"Cr": 1.0}, "chief_couplings": [{"pair": "Cr–Cr", "distance_Å": 4.18, "neighbours": 1, "J_meV": -0.16}, {"pair": "Cr–Cr", "distance_Å": 4.25, "neighbours": 2, "J_meV": 1.27}, {"pair": "Cr–Cr", "distance_Å": 4.29, "neighbours": 2, "J_meV": 0.75}, {"pair": "Cr–Cr", "distance_Å": 4.6, "neighbours": 1, "J_meV": 0.26}, {"pair": "Cr–Cr", "distance_Å": 5.6, "neighbours": 2, "J_meV": 0.68}, {"pair": "Cr–Cr", "distance_Å": 5.83, "neighbours": 1, "J_meV": 0.38}, {"pair": "Cr–Cr", "distance_Å": 5.91, "neighbours": 2, "J_meV": 0.12}, {"pair": "Cr–Cr", "distance_Å": 5.93, "neighbours": 1, "J_meV": 0.25}, {"pair": "Cr–Cr", "distance_Å": 6.23, "neighbours": 1, "J_meV": 1.19}, {"pair": "Cr–Cr", "distance_Å": 6.82, "neighbours": 2, "J_meV": -0.86}, {"pair": "Cr–Cr", "distance_Å": 6.87, "neighbours": 2, "J_meV": 0.27}, {"pair": "Cr–Cr", "distance_Å": 6.96, "neighbours": 2, "J_meV": 0.38}, {"pair": "Cr–Cr", "distance_Å": 7.19, "neighbours": 2, "J_meV": 0.58}]}, "ground_state": {"method": "r²SCAN+U+rVV10", "program": "dft", "energy_above_hull_meV_per_atom": 59, "magnetic_order": "ferromagnetic"}, "notes_on_the_results": {"notes": ["Some of its fitted couplings may be false, so none of these values can be relied on.", "They are fitted to E = −Σ J e·e over pairs of unit vectors, so a positive J favours parallel spins. There are 16 couplings, out to 8.0 Å, which take in those of longer bonds. Of the couplings, 3 are too small to tell from none, and taken as none. The fit misses the energies by 0.04 meV per spin, where those energies span 6.4 meV per spin.", "All of one atom's couplings add up to: Cr +8.27 meV.", "Cooled in UppASD, the model ends in a spiral with a period of about 27 Å, 0.17 meV per spin below this order. That gain is 3.9% of the cooled state's energy. In that state the Cr–Cr pairs at 5.60 Å that are parallel in this order have a mean cosine of +0.57, and the Cr–Cr pairs at 6.82 Å that are parallel in this order have a mean cosine of 0.00.", "In a classical Monte Carlo (UppASD) the cooled state orders at 23 K, against 33 K in mean field. Since that state isn't the collinear order that was calculated, neither of its temperatures is given as a value.", "The fit has strong couplings of opposite signs at about 6.8 Å. They may stand in for a longer bond that it lacks, in which case its ordering temperature and magnons may be far off.", "The remaining notes are on the crystal's structure and ground state.", "Another structure of this formula, one built by analogy with a form of BiVO₄, in space group I4_1/a, lies 8 meV per atom below the crystal.", "In our tests on oxides of tetravalent or pentavalent Cr, so narrow a gap in r²SCAN with a U was typically a quarter of HSE06's. So it may be several times too narrow, though the only one that we could set against measurement was too wide."]}, "run_times": {"this_property": ["r²SCAN+U+rVV10 single point, 27 runs (spin-polarised): from 12 s to 81 s (both of those: 48 atoms, 36 k-points) on 16 vCPUs, summing to 18 min.", "UppASD, classical Heisenberg Monte Carlo temperature scan with the model's ground state (4 spins and 42 couplings per cell, supercells of some thousands of spins): 59 s on 16 vCPUs (AMD EPYC).", "Together these used 5.0 vCPU-hours."]}}